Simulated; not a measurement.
{"title": "Selective deposition: HfCl₄ [hafnium tetrachloride] on a layer of the inhibitor imidazole on bare Cu(111)", "layer": {"each_molecule_binds_by": "imidazole → C₃H₃N₂* + ½ H₂", "molecules_in_the_full_cell": 9, "molecules_per_nm2": 6.1, "note": "The layer is taken as given here, whether or not it would form and last at a process's temperature."}, "notation": "A star marks what is bound to the surface, and an inhibitor's group is written as its formula in square brackets.", "series": [{"series": "Selective deposition: HfCl₄ [hafnium tetrachloride] on a layer of imidazole on each surface", "what_changes": "the surface"}, {"series": "Selective deposition: each precursor on a layer of imidazole on bare Cu(111)", "what_changes": "the precursor"}, {"series": "Selective deposition: HfCl₄ [hafnium tetrachloride] on a layer of each inhibitor on bare Cu(111)", "what_changes": "the inhibitor"}], "method": {"slab": "The slab was cut from the bulk crystal, with 4 atomic layers. The lowest 2 are held at the bulk's places. Its pattern was then repeated in a wider cell. Learned potentials proposed the layer's packing. For this record DFT relaxed all but the 54 held atoms of the slab's 180 (Cu₁₀₈C₂₇H₂₇N₁₈), in a periodic cell of 13.08 by 13.08 Å at 120° (1.48 nm²) that is 30 Å high. Those atoms and that height are the full layer's.", "dft": "Plane-wave PAW DFT, with a cutoff of 510 eV (around which the plane waves fade out), a 2×2 mesh of k-points shifted from Γ by 0.5 and 0.5 of a step, Gaussian smearing of 0.2 eV and a dipole correction. Each gas is one molecule in a box, at the same cutoff. Structures were converged on r²SCAN+rVV10's own forces, to 0.05 eV/Å, or at worst 0.1, unless a doubt says otherwise, by our optimiser, in which a learned potential only chooses the next point. Each energy is then a single point with a search for lower electronic states, magnetic ones included. The values in optB88-vdW and rev-vdW-DF2 are such single points on r²SCAN+rVV10's structures, and not those methods' own minima or saddles.", "search": "The structures were proposed by the potential PET-MAD (PET-MAD-S 1.6, learned from r²SCAN without spin), with D3(BJ) added. For binding, the whole precursor was dropped on the layer from up to 30 starts, and the lowest were briefly annealed with the layer. A reaction's own start counts as bound too, unless the potential's way in to it has a hump that would hinder it. A lower start behind such a hump is noted, or listed as a reaction if it binds by over 1.8 eV. Each search's energies count from the lowest, in DFT, of a few forms of the layer alone, among them any lower one that it had itself made. These reactions were searched, unless a note says otherwise: the sort that is fastest on the clean face and up to two others, at the roomiest places that the layer leaves, and the likeliest of a few sorts of attack on the inhibitor. For each, the precursor was lowered into the layer from up to 30 starts, held with its bonds half made, and annealed. The lowest structures were climbed to saddles, or scanned along those bonds. Where the top was low, the precursor was also drawn back out by stages, to look for a higher point on its way in. DFT then converged the best path's top and its products, but didn't follow the path between them. A saddle has a negative curvature in DFT along the reacting bonds, and may have soft unstable motions besides. Where none was reached, the top is a structure that springs held, without the springs' energy, which can lie above or below the true saddle. Where the way in has a top too, the values are for the one whose free energy at 500 K is estimated to be higher, and each rate takes whichever is higher by its own method and temperature. A second learned potential also annealed some of the best structures, and its structure is used where DFT found that clearly lower. A lower pose or path, or another reaction altogether, may exist.", "states": "All of these are r²SCAN+rVV10's, unless a key names another method. An atom's number is its place in the cell, and a bonded neighbour is any atom within about 1.3 times the sum of the covalent radii, which at a saddle can be a mere contact. Energies count from the surface before the step, with any arriving gas far away. The dipole is the whole cell's, and is positive where its positive end is on top. The room above a site is the mean distance to the inhibitors' nearest heavy atom from points 1.5, 3 and 4.5 Å above it, each counted up to 6 Å. Positions are those of the precursor and the atoms that hold it, with the vacuum along +z.", "rates": "Rates are by transition-state theory, from each named method's energies on r²SCAN+rVV10's structures, with a value for each temperature. The spread is the range of the methods' logarithms. rev-vdW-DF2 and optB88-vdW are close kin, so their agreement shows little. Gases are ideal, with their translation, rigid rotation, symmetry number and spin. Vibrations from the clean face are r²SCAN+rVV10's harmonic ones for the same sort of state without the inhibitor, so they leave out any entropy that crowding takes. Estimated vibrations come from a rule of ours, which turns a gas's rigid motions into soft vibrations and is fitted to calculated ones, so their prefactors are only typical ones. On 919 calculated states, most of them outside that fit, it misses the free energy's thermal part by 12% on average (about 13-fold in a rate at 280 °C), and by far more with bulky ligands, so it's shifted to match a like calculated state where there is one. Every site is taken to cover 0.2 nm², to match the calculated one, to ignore its neighbours and to trap each molecule that strikes it while it's empty. Desorption follows from that by detailed balance. “At once” marks a constant over kT/h, about 10¹³ s⁻¹, where this theory fails and no spread is given. A reaction's rate is how fast an unreacted site is converted for good, if that were its only reaction. A product can fall back until its by-product leaves, or until a further step uses it up, which is assumed to take a second. Only the time that a site spends unreacted is counted, so a rate can exceed that step's. The rate includes the wait for a molecule, so it can't exceed the collisions, and methods that all reach that limit may still differ on the barrier. Tunnelling, other conformers and a weakly bound molecule's free gliding are left out, so the spread isn't the whole error. These are single steps on an ideal face, and not rates of growth."}, "known_errors": ["This method's transition states missed our check against measurements: r²SCAN+rVV10 put 18 of 19, mostly of small molecules on silicon and metals, lower against the gas than experiments do, and was off by 0.38 eV on average (76% of their mean size, or 3.7 decades in a rate at 250 °C), and rev-vdW-DF2 by 0.30 eV (59%). A second check judged r²SCAN+rVV10's mean errors by pass marks that we fixed beforehand. Its measurements are mostly of small molecules, and its desorptions mostly of weakly bound ones, near 200 K. The 55 free-energy barriers to desorption from metals were 22% off, mostly too high, which passes, but is no better than guessing one value for all (rev-vdW-DF2 was 30% off, mostly too low, and misses). Without Au and Ag r²SCAN+rVV10's error is 32%, which would miss. The 31 on bare oxides and graphite were 18% off, which passes (rev-vdW-DF2 was 29% off, and misses). The 20 prefactors of desorption were 1.5 decades off, mostly too high, which only just passes, but is no better than guessing one value for all. The 16 free-energy barriers to a first reaction on metals were 26% off, mostly too low, which misses (rev-vdW-DF2 was 26% off, mostly too low, and misses). The 14 free-energy barriers to a layer's decomposition on metals were 51% off, mostly too high, which misses, and is no better than guessing one value for all (rev-vdW-DF2 was 50% off, and misses). The worst was four times too high, in a perfect layer that left its fragments no free site, and 3 more layers gave no value. The 10 chances that a precursor reacts at a collision were 4.2 decades off, too high in 8, which misses, and is no better than guessing one value for all (rev-vdW-DF2 was 4.0 decades off, too high in 8, and misses). About half of those references are our estimates from the dose that saturates a face, whereas the calculation is for its best site. The 12 chances that H₂ or CH₄ reacts at a collision with a metal were 1.6 decades off, too high in 12, which passes (rev-vdW-DF2 was 1.0 decades off, too high in 10, and passes). The 43 full layers' densities were 27% off, which misses. On metals the outcome was right for 42 of 43 molecules that react on heating, and 18 of 27 that leave whole, which misses. Another 5 of its slowest cases hadn't ended. No rate was checked for a precursor of Mo, Ru or Hf, on a native oxide, or for any precursor on a layer.", "The layer is one packing in a small periodic cell, on an ideal slab, and a missing molecule repeats in every cell. A real layer has a range of gaps, and boundaries and dirt, and can spread aside to make room. A co-reactant can also change it, as by hydrolysing a silane's remaining ligands. So these numbers don't say whether a real film grows. No barrier in a layer has been checked against a measurement.", "Forty cases on layers were searched again, from another seed and with twice the effort. In r²SCAN+rVV10, 76 bound states moved by 0.06 eV on average (5% of the binding), and three were lower by 0.2 to 0.9 eV. 126 reactions' tops moved by 0.15 eV (13% of their mean distance from the gas's level): 12 were lower by 0.2 to 1.3 eV, and 14 higher by 0.2 to 1.0. So the fastest rate at 250 °C moved over a hundredfold on 17 of 75 faces. Both searches share their potentials and their rules for sites, and can miss the same path.", "Outside the rates, energies are electronic ones, extrapolated to no smearing, with no zero-point, thermal or entropy terms and no spin–orbit coupling. They hold for this slab and coverage, and the slab's size wasn't varied for this case.", "These are calculated steps on ideal slabs, and no forecast of whether or where a film grows, even where the methods agree. A rule that we built on such steps called 22 of 50 published cases of selective deposition rightly (44%), where always saying “no selectivity” gets 25."], "on_the_full_layer": {"the_layer_alone": {"room_above_the_roomiest_site_Å": 1.7, "work_function_eV": 2.21, "dipole_e_Å": 2.23}, "binding": {"value": {"quantity": "adsorption energy of the whole precursor, which is negative where it binds", "eV": {"r²SCAN+rVV10": -0.46, "optB88-vdW": -0.57, "rev-vdW-DF2": -0.4}, "agreement": "The slab's 3 methods with dispersion agree on the sign, and span 0.17 eV, or 37% of r²SCAN+rVV10's value."}, "held_by": "no bond or hydrogen bond, going by distances", "shortest_distances_Å": {"its Hf to an inhibitor's H": 3.16}, "height_of_its_Hf_above_the_undisturbed_layer's_highest_heavy_atom_Å": 3.1, "bader_charge_of_the_bound_molecule_e": -0.16}, "reactions": [{"sort": "scission of its Hf–Cl bond", "equation": "HfCl₄ → HfCl₃* + Cl*", "outcome": "Its products didn't keep their bonds as DFT relaxed them."}, {"sort": "an attack at the inhibitor's own N–H", "equation": "[C₃H₂N₂]H* + HfCl₄ → [C₃H₂N₂]HfCl₃* + HCl", "outcome": "DFT converged a saddle, which in the learned potential leads from the whole precursor to the products. On the way in between the inhibitors, the potential found no hump that lay above both its own top of the reaction and a level 1.1 eV under the gas.", "values": [{"quantity": "energy of the saddle, from the layer and the gas apart", "eV": {"r²SCAN+rVV10": 1.82, "optB88-vdW": 1.67, "rev-vdW-DF2": 1.88}, "agreement": "The slab's 3 methods with dispersion agree on the sign, and span 0.21 eV, or 12% of r²SCAN+rVV10's value."}, {"quantity": "barrier, from the bound precursor to the saddle", "eV": {"r²SCAN+rVV10": 2.28, "optB88-vdW": 2.24, "rev-vdW-DF2": 2.28}, "agreement": "The slab's 3 methods with dispersion span 0.04 eV, or 2% of r²SCAN+rVV10's value."}, {"quantity": "reaction energy with its last product in the gas, from the layer and the gas apart", "eV": {"r²SCAN+rVV10": 1.73, "optB88-vdW": 1.63, "rev-vdW-DF2": 1.77}, "agreement": "The slab's 3 methods with dispersion agree on the sign, and span 0.14 eV, or 8% of r²SCAN+rVV10's value."}], "states": [{"state": "the reaction's top", "energy_eV": 1.82, "lengths_Å": {"H172–Cl182": 1.32, "Hf181–N167": 2.26, "N167–H172": 2.01, "Hf181–Cl182": 2.77}, "height_of_its_Hf_above_the_undisturbed_layer's_highest_heavy_atom_Å": 1.6, "bonded_neighbours_Å": {"N167": "C168 1.39, C166 1.44, Hf181 2.26", "H172": "Cl182 1.32", "Hf181": "N167 2.26, C166 2.28, Cl185 2.33, Cl183 2.35, Cl184 2.36, Cl182 2.77", "Cl182": "H172 1.32, Hf181 2.77"}, "bader_charges_e": {"N167": -1.26, "H172": 0.39, "Hf181": 2.4, "Cl182": -0.39}, "work_function_eV": 3.33, "dipole_e_Å": 1.31}, {"state": "the surface without what leaves", "energy_eV": 1.73, "lengths_Å": {"Hf181–N167": 2.08}, "height_of_its_Hf_above_the_undisturbed_layer's_highest_heavy_atom_Å": 1.2, "bonded_neighbours_Å": {"N167": "C168 1.40, C166 1.43, Hf181 2.08", "Hf181": "N167 2.08, Cl185 2.33, Cl183 2.33, Cl184 2.34, C166 2.39"}, "bader_charges_e": {"N167": -1.28, "Hf181": 2.4}, "work_function_eV": 3.06, "dipole_e_Å": 1.53}], "positions_Å": {"the reaction's top": "C166 6.43 3.41 16.16; N167 5.37 2.52 15.79; C168 5.66 2.09 14.50; H172 3.75 3.34 16.65; Hf181 5.88 2.11 17.95; Cl182 3.58 3.65 17.92; Cl183 6.25 3.56 19.76; Cl184 4.41 0.35 18.53; Cl185 7.88 0.94 18.24"}, "notes_on_the_results": {"doubts": ["In DFT its products didn't keep the equation's bonds while they lay together on the surface, so only their energy apart is given."]}}], "rates": {"celsius": [150, 250, 350], "gas_pressure_Pa": 10, "log10_collisions_with_a_site_per_second": [4.2, 4.1, 4.1], "the_whole_molecule": {"vibrations": "estimated", "entropy_of_adsorption_J_per_mol_K_at_250_C_and_1_bar": -164, "desorption": {"log10_rate_constant_per_second": {"r²SCAN+rVV10": [12.3, "at once", "at once"], "rev-vdW-DF2": ["at once", "at once", "at once"], "optB88-vdW": [11.0, 12.1, 12.8]}}, "log10_share_of_sites_taken_if_it_did_not_react": {"r²SCAN+rVV10": [-8.1, -9.0, -9.6], "rev-vdW-DF2": [-8.9, -9.6, -10.1], "optB88-vdW": [-6.9, -8.0, -8.7], "spread": [2.0, 1.6, 1.4]}}, "reactions": [{"equation": "[C₃H₂N₂]H* + HfCl₄ → [C₃H₂N₂]HfCl₃* + HCl, where the inhibitor's group is in square brackets", "vibrations": "estimated", "over_its_transition_state_from_the_bound_molecule": {"log10_prefactor_per_second_at_250_C": 12.7, "arrhenius_activation_energy_eV_at_250_C": {"r²SCAN+rVV10": 2.22, "rev-vdW-DF2": 2.22, "optB88-vdW": 2.18}, "log10_rate_constant_per_second": {"r²SCAN+rVV10": [-13.7, -8.7, -5.2], "rev-vdW-DF2": [-13.7, -8.7, -5.2], "optB88-vdW": [-13.2, -8.3, -4.9], "spread": [0.5, 0.4, 0.3]}}, "log10_chance_that_a_colliding_molecule_reacts_before_it_leaves": {"r²SCAN+rVV10": [-26.0, -21.8, -18.9], "rev-vdW-DF2": [-26.7, -22.4, -19.4], "optB88-vdW": [-24.2, -20.3, -17.7], "spread": [2.5, 2.1, 1.7]}, "log10_rate_per_site_per_second": {"r²SCAN+rVV10": [-21.8, -17.7, -14.8], "rev-vdW-DF2": [-22.6, -18.3, -15.3], "optB88-vdW": [-20.1, -16.2, -13.6], "spread": [2.5, 2.1, 1.7]}}]}}, "on_the_layer_with_one_molecule_missing": {"the_layer_alone": {"room_above_the_roomiest_site_Å": 2.5, "work_function_eV": 2.41, "dipole_e_Å": 2.07}, "binding": {"value": {"quantity": "adsorption energy of the whole precursor, which is negative where it binds", "eV": {"r²SCAN+rVV10": -0.87, "optB88-vdW": -0.93, "rev-vdW-DF2": -0.71}, "agreement": "The slab's 3 methods with dispersion agree on the sign, and span 0.22 eV, or 25% of r²SCAN+rVV10's value."}, "held_by": "bonding of its Hf to an inhibitor's C and hydrogen bonding of its Cl to an inhibitor's H", "shortest_distances_Å": {"its Cl to an inhibitor's H": 2.51, "its Hf to an inhibitor's C": 2.49}, "height_of_its_Hf_above_the_undisturbed_layer's_highest_heavy_atom_Å": 1.5, "bader_charge_of_the_bound_molecule_e": -0.19}, "reactions": [{"sort": "scission of its Hf–Cl bond", "equation": "HfCl₄ → HfCl₃* + Cl*", "outcome": "DFT converged a saddle, which in the learned potential leads from the whole precursor to the products. On the way in between the inhibitors, the potential found no hump that lay above both its own top of the reaction and a level 1.1 eV under the gas.", "values": [{"quantity": "energy of the saddle, from the layer and the gas apart", "eV": {"r²SCAN+rVV10": 0.52, "optB88-vdW": 0.57, "rev-vdW-DF2": 0.74}, "agreement": "The slab's 3 methods with dispersion agree on the sign, and span 0.22 eV, or 42% of r²SCAN+rVV10's value."}, {"quantity": "barrier, from the bound precursor to the saddle", "eV": {"r²SCAN+rVV10": 1.39, "optB88-vdW": 1.5, "rev-vdW-DF2": 1.45}, "agreement": "The slab's 3 methods with dispersion span 0.11 eV, or 8% of r²SCAN+rVV10's value."}, {"quantity": "that top less the same reaction's on the clean face, each from its own reactants apart, in its own cell and at its own best site, which needn't be the same one", "eV": {"r²SCAN+rVV10": 1.63, "optB88-vdW": 1.27, "rev-vdW-DF2": 1.38}, "agreement": "The slab's 3 methods with dispersion agree on the sign, and span 0.36 eV, or 22% of r²SCAN+rVV10's value."}, {"quantity": "reaction energy with all the products on the surface, from the layer and the gas apart", "eV": {"r²SCAN+rVV10": 0.3, "optB88-vdW": 0.49, "rev-vdW-DF2": 0.65}, "agreement": "The slab's 3 methods with dispersion agree on the sign, and span 0.35 eV, or 117% of r²SCAN+rVV10's value."}], "states": [{"state": "the reaction's top", "energy_eV": 0.52, "lengths_Å": {"Hf173–Cl174": 3.95, "Cl174–Cu82": 4.13}, "height_of_its_Hf_above_the_undisturbed_layer's_highest_heavy_atom_Å": 1.4, "bonded_neighbours_Å": {"Cu82": "9 Cu at 2.42 to 2.53", "Hf173": "C110 2.24, Cl175 2.32, Cl176 2.32, Cl177 2.32", "Cl174": "Cu84 2.52, Cu86 2.65"}, "bader_charges_e": {"Cu82": 0.05, "Hf173": 2.26, "Cl174": -0.68}, "work_function_eV": 3.05, "dipole_e_Å": 1.55}, {"state": "the products on the surface", "energy_eV": 0.3, "lengths_Å": {"Hf173–Cl174": 5.79, "Cl174–Cu82": 4.19}, "height_of_its_Hf_above_the_undisturbed_layer's_highest_heavy_atom_Å": 1.0, "bonded_neighbours_Å": {"Cu82": "9 Cu at 2.43 to 2.53", "Hf173": "Cl176 2.35, Cl177 2.36, Cl175 2.37, C118 2.48, C109 2.60, C142 2.68", "Cl174": "Cu84 2.48, Cu86 2.56"}, "bader_charges_e": {"Cu82": 0.03, "Hf173": 2.37, "Cl174": -0.66}, "work_function_eV": 3.35, "dipole_e_Å": 1.3}]}, {"sort": "an attack at the inhibitor's own N–H", "equation": "[C₃H₂N₂]H* + HfCl₄ → [C₃H₂N₂]HfCl₃* + HCl", "outcome": "DFT converged a saddle, which in the learned potential leads from the whole precursor to the products. On the way in between the inhibitors, the potential found no hump that lay above both its own top of the reaction and a level 1.1 eV under the gas.", "values": [{"quantity": "energy of the saddle, from the layer and the gas apart", "eV": {"r²SCAN+rVV10": 0.79, "optB88-vdW": 0.87, "rev-vdW-DF2": 1.06}, "agreement": "The slab's 3 methods with dispersion agree on the sign, and span 0.27 eV, or 34% of r²SCAN+rVV10's value."}, {"quantity": "barrier, from the bound precursor to the saddle", "eV": {"r²SCAN+rVV10": 1.66, "optB88-vdW": 1.81, "rev-vdW-DF2": 1.77}, "agreement": "The slab's 3 methods with dispersion span 0.15 eV, or 9% of r²SCAN+rVV10's value."}, {"quantity": "reaction energy with its last product in the gas, from the layer and the gas apart", "eV": {"r²SCAN+rVV10": 1.01, "optB88-vdW": 1.04, "rev-vdW-DF2": 1.2}, "agreement": "The slab's 3 methods with dispersion agree on the sign, and span 0.19 eV, or 19% of r²SCAN+rVV10's value."}], "states": [{"state": "the reaction's top", "energy_eV": 0.79, "lengths_Å": {"H164–Cl174": 1.38, "Hf173–N159": 2.23, "N159–H164": 1.71, "Hf173–Cl174": 2.64}, "height_of_its_Hf_above_the_undisturbed_layer's_highest_heavy_atom_Å": 0.5, "bonded_neighbours_Å": {"N159": "C158 1.41, C160 1.41, Hf173 2.23", "H164": "Cl174 1.38", "Hf173": "N159 2.23, Cl176 2.34, Cl175 2.36, Cl177 2.37, Cl174 2.64, C165 2.64", "Cl174": "H164 1.38, Hf173 2.64"}, "bader_charges_e": {"N159": -1.33, "H164": 0.41, "Hf173": 2.45, "Cl174": -0.46}, "work_function_eV": 3.34, "dipole_e_Å": 1.31}, {"state": "the surface without what leaves", "energy_eV": 1.01, "lengths_Å": {"Hf173–N159": 2.05}, "height_of_its_Hf_above_the_undisturbed_layer's_highest_heavy_atom_Å": 0.1, "bonded_neighbours_Å": {"N159": "C158 1.40, C160 1.41, Hf173 2.05", "Hf173": "N159 2.05, Cl176 2.35, Cl177 2.35, Cl175 2.40, C165 2.57"}, "bader_charges_e": {"N159": -1.34, "Hf173": 2.42}, "work_function_eV": 3.14, "dipole_e_Å": 1.47}], "positions_Å": {"the reaction's top": "C158 5.99 2.97 16.06; N159 4.94 2.32 15.40; C160 5.39 2.10 14.07; H164 3.45 2.96 14.88; C165 3.60 -0.57 15.21; Hf173 3.52 1.47 16.89; Cl174 2.10 2.74 15.07; Cl175 5.00 0.08 18.09; Cl176 3.58 3.31 18.33; Cl177 1.39 0.75 17.66"}, "notes_on_the_results": {"doubts": ["In the learned potential its products didn't keep the equation's bonds while they lay together on the surface, so only their energy apart is given."]}}], "rates": {"celsius": [150, 250, 350], "gas_pressure_Pa": 10, "log10_collisions_with_a_site_per_second": [4.2, 4.1, 4.1], "the_whole_molecule": {"vibrations": "estimated", "entropy_of_adsorption_J_per_mol_K_at_250_C_and_1_bar": -171, "desorption": {"log10_prefactor_per_second_at_250_C": 16.8, "arrhenius_activation_energy_eV_at_250_C": {"r²SCAN+rVV10": 0.81, "rev-vdW-DF2": 0.65, "optB88-vdW": 0.87}, "log10_rate_constant_per_second": {"r²SCAN+rVV10": [7.2, 9.1, 10.3], "rev-vdW-DF2": [9.1, 10.6, 11.6], "optB88-vdW": [6.4, 8.4, 9.8], "spread": [2.7, 2.2, 1.8]}}, "log10_share_of_sites_taken_if_it_did_not_react": {"r²SCAN+rVV10": [-3.0, -4.9, -6.2], "rev-vdW-DF2": [-4.9, -6.5, -7.5], "optB88-vdW": [-2.3, -4.3, -5.7], "spread": [2.6, 2.2, 1.8]}}, "reactions": [{"equation": "HfCl₄ → HfCl₃* + Cl*", "note": "By r²SCAN+rVV10 at 150 °C its product mostly falls back, so its rate rests on the assumed further step, and would be higher if that is quicker, as when its parts move apart on the metal or one of them desorbs.", "vibrations": "from the clean face and estimated", "over_its_transition_state_from_the_bound_molecule": {"log10_prefactor_per_second_at_250_C": 13.1, "log10_rate_constant_per_second": {"r²SCAN+rVV10": [-4.0, -0.8, 1.5], "rev-vdW-DF2": [-4.7, -1.3, 1.0], "optB88-vdW": [-5.3, -1.8, 0.6], "spread": [1.3, 1.0, 0.9]}}, "log10_rate_per_site_per_second_if_it_were_the_only_reaction": {"r²SCAN+rVV10": [-16.7, -15.8, -15.2], "rev-vdW-DF2": [-20.8, -19.1, -18.0], "optB88-vdW": [-18.9, -17.6, -16.7], "spread": [4.1, 3.3, 2.8]}}, {"equation": "[C₃H₂N₂]H* + HfCl₄ → [C₃H₂N₂]HfCl₃* + HCl, where the inhibitor's group is in square brackets", "vibrations": "estimated", "over_its_transition_state_from_the_bound_molecule": {"log10_prefactor_per_second_at_250_C": 13.1, "arrhenius_activation_energy_eV_at_250_C": {"r²SCAN+rVV10": 1.65, "rev-vdW-DF2": 1.76, "optB88-vdW": 1.8}, "log10_rate_constant_per_second": {"r²SCAN+rVV10": [-6.5, -2.8, -0.2], "rev-vdW-DF2": [-7.9, -3.9, -1.1], "optB88-vdW": [-8.3, -4.2, -1.4], "spread": [1.8, 1.4, 1.2]}}, "log10_chance_that_a_colliding_molecule_reacts_before_it_leaves": {"r²SCAN+rVV10": [-13.9, -11.9, -10.6], "rev-vdW-DF2": [-17.0, -14.5, -12.7], "optB88-vdW": [-14.8, -12.7, -11.2], "spread": [3.1, 2.6, 2.1]}, "log10_rate_per_site_per_second_if_it_were_the_only_reaction": {"r²SCAN+rVV10": [-9.7, -7.8, -6.5], "rev-vdW-DF2": [-12.8, -10.4, -8.7], "optB88-vdW": [-10.6, -8.6, -7.2], "spread": [3.1, 2.6, 2.2]}}]}}, "run_times": ["annealing of the layer with the learned potential PET-MAD and D3(BJ), 2 runs (172 to 180 atoms): 464 to 975 s each on 16 vCPUs (AMD EPYC, Intel Xeon).", "search for the precursor's poses on the layer with the learned potential PET-MAD and D3(BJ), 2 runs (177 to 185 atoms): 719 to 917 s each on 16 vCPUs (AMD EPYC, Intel Xeon).", "search for the precursor's reaction in the layer with the learned potential PET-MAD and D3(BJ), 4 runs (177 to 185 atoms): 3,573 to 4,270 s each on 16 vCPUs (AMD EPYC).", "r²SCAN+rVV10 relaxation of a molecule in the DFT code, with the learned potential PET-MAD choosing the steps, 2 runs (2 to 5 atoms): 12 to 25 s each on 8 vCPUs (AMD EPYC).", "r²SCAN+rVV10 single point of a molecule in the DFT code, with a search for lower electronic states, 2 runs (2 to 5 atoms): 12 to 30 s each on 8 vCPUs (AMD EPYC).", "r²SCAN+rVV10 relaxation, with the learned potential PET-MAD choosing the steps, 14 runs (172 to 185 atoms): 99 to 3,211 s each on 16 vCPUs (AMD EPYC, Intel Xeon).", "anneals by molecular dynamics, and relaxations with a learned potential, and not DFT, 8 runs (177 to 185 atoms): 164 to 190 s each on one shared H100.", "r²SCAN+rVV10 single point, with a search for lower electronic states, 12 runs (172 to 185 atoms): 1,380 to 6,159 s each on 16 vCPUs (AMD EPYC, Intel Xeon).", "r²SCAN+rVV10 search for a saddle in the DFT code, with the learned potential PET-MAD choosing the steps, 5 runs (177 to 185 atoms): 388 to 2,948 s each on 16 vCPUs (AMD EPYC, Intel Xeon).", "a run of the DFT code that needed more memory, 5 runs (177 to 185 atoms): 773 to 3,625 s each on 16 vCPUs (AMD EPYC, Intel Xeon).", "r²SCAN+rVV10 single point, with a search for lower electronic states (185 atoms): 1,205 s on 32 vCPUs (AMD EPYC).", "rev-vdW-DF2 single point, with a search for lower electronic states, 11 runs (172 to 185 atoms): 764 to 2,891 s each on 16 vCPUs (AMD EPYC, Intel Xeon).", "optB88-vdW single point, with a search for lower electronic states, 11 runs (172 to 185 atoms): 870 to 4,507 s each on 16 vCPUs (AMD EPYC, Intel Xeon).", "rev-vdW-DF2 single point of a molecule in the DFT code, with a search for lower electronic states, 2 runs (2 to 5 atoms): 10 to 24 s each on 8 vCPUs (AMD EPYC).", "optB88-vdW single point of a molecule in the DFT code, with a search for lower electronic states, 2 runs (2 to 5 atoms): 10 to 24 s each on 8 vCPUs (AMD EPYC).", "rev-vdW-DF2 single point, with a search for lower electronic states, 2 runs (185 atoms): 796 to 1,268 s each on 32 vCPUs (Intel Xeon).", "optB88-vdW single point, with a search for lower electronic states, 2 runs (177 to 185 atoms): 663 to 1,258 s each on 32 vCPUs (Intel Xeon)."]}